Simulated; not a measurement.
{"formula": "Sr2Pd4Zn5", "space_group": "Fmmm", "property": "orbital make-up of the electronic states", "method": {"name": "r²SCAN, with Löwdin's projections of the states", "program": "our DFT code", "known_error": "In our tests on 61 crystals, our DFT code and VASP agreed within 0.05 eV on a centre and 1 point on a share nine times in ten, but another choice of orbitals often changes a share by 10 to 60% of itself, and typically moves a centre by 0.1 eV, or by 0.3 for an early metal's d and 0.7 for a metal's p."}, "notes": ["Our DFT code projects the states on free atoms' orbitals, made orthogonal by Löwdin's method, and our own script averages over energy, so counts and shares are approximate.", "A shell's centre is the mean energy of the middle 80% of its filled states, over all its element's atoms, and its marks are the means around their 10% and 90% points. Its count includes its share of the bonds, so a formally empty shell has one too.", "In our tests against measurement (in arXiv:1505.05245 and arXiv:2007.11150), r²SCAN put the d states of Zn and Cd 1.6 to 3.2 eV too high.", "Energies are from the Fermi level, and states are counted down to −12 eV, or −17 for Zn 3d. A shell may have gaps between its marks, so its centre is a mean and needn't be a level. Weight in a distant band can pull a mark far out, and the centre too.", "Densities of states are of both spins, and are converged to about 5%, except beside narrow peaks and in dips. Those at the Fermi level are averaged over about 0.1 eV, so beside a steep edge they take in its tail.", "The empty d shell of Sr is projected on for the shares, and not for the counts.", "The d shell of Sr is wide enough to take in part of the neighbours' states, so its weight at the Fermi level can be too high."], "caution": "Some of these results are doubtful; see the notes after them.", "values": {"filled_shells": {"Pd 4d": {"electrons_per_atom": 9.6, "centre_eV": -3.07, "lower_mark_eV": -4.5, "upper_mark_eV": -2.0}, "Zn 3d": {"electrons_per_atom": 10.0, "centre_eV": -7.45, "lower_mark_eV": -7.8, "upper_mark_eV": -7.1}}, "states_at_the_fermi_level_per_eV_per_atom": 0.29, "mean_states_per_eV_per_atom_in_ranges_from_the_fermi_level": {"−1.5 to 0 eV": 0.32, "−0.3 to 0 eV": 0.22, "0 to 0.3 eV": 0.42, "0 to 1.5 eV": 0.43}, "shares_at_the_fermi_level_percent": {"Sr 4d": 26, "Pd 4d": 13, "Zn 3d": 1, "the rest": 60}, "states_at_the_fermi_level_per_eV_per_atom_of_its_element": {"Sr 4d": 0.43, "Pd 4d": 0.11, "Zn 3d": 0.006}}, "structure": {"cell": {"a": 5.514, "b": 9.791, "c": 15.89}, "sites": [["Sr", "8i", 0, 0, 0.3549], ["Pd", "16m", 0, 0.163, 0.1252], ["Zn", "4a", 0, 0, 0], ["Zn", "8e", 0.25, 0.25, 0], ["Zn", "8f", 0.25, 0.25, 0.25]], "relaxed_in": "r²SCAN", "starting_structure": "a calculated one from the Alexandria database"}, "ground_state": {"method": "r²SCAN", "program": "our DFT code", "energy_above_hull_meV_per_atom": 26, "magnetic_order": "none"}, "notes_on_the_results": {"notes": ["Within 1.5 eV of the Fermi level the density of states, per eV and atom and averaged over about 0.1 eV, is highest (0.52) at +0.95 eV. Within 1.5 eV of the Fermi level it is lowest (0.21) at −0.15 eV.", "The rest of the states lies in shells that aren't named, such as most elements' outer s, or in no orbital, as between the atoms. At the Fermi level it is so large that the named shells are a poor description. Most metals' empty p shells aren't projected on, so their neighbours' counts and shares take in part of that weight."]}, "run_times": {"this_property": ["Our DFT code, r²SCAN single point with density of states, 2 runs (11 atoms, 8×8×8 k-mesh, 14×14×14 k-mesh for the density of states): 47 to 51 s each on 16 vCPUs (AMD EPYC).", "Of these, the runs added for the analysis of the shells (methods run: r²SCAN) used 14 vCPU-minutes.", "Of these, the runs added for the analysis of the Fermi level (methods run: r²SCAN) used 13 vCPU-minutes.", "A calculation may also rest on runs that weren't added for it."]}}